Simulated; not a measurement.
{"formula": "Sr3Co2WO9", "space_group": "C2/m", "property": "magnetic ordering temperature, exchange couplings and magnons", "method": {"name": "r²SCAN linear response, with a classical Monte Carlo", "program": "The DFT code and UppASD 6.0.2", "known_error": "On insulators it came within a fifth of the measured ordering temperature for 10 of 16 in our first test, but within a quarter for only 3 of 11 in a second, where it gave 0.5 to 5 times the measured one."}, "notes": ["These values belong to the calculated collinear order, which may well not be the real one, and another order would have others.", "The spins are turned slightly, with all the electrons free to relax, and the energy is mapped on E = −Σ J e·e over pairs of unit vectors, so a positive J favours parallel spins.", "The response is on a k-mesh of 72 points, with 312 empty bands and a smearing of 0.05 eV.", "The response leaves out the U with which the crystal was relaxed.", "The model leaves out anisotropy, which can hold a collinear order against a small gain.", "The Curie–Weiss temperature is much rougher than an ordering temperature, and can have the wrong sign where couplings compete.", "A coupling's neighbours are the number of such pairs that an atom of its first site has, on average.", "An element's sites are numbered as they come in the structure.", "The values leave out spin–orbit coupling.", "The remaining notes are on the crystal's structure and ground state.", "In our tests on oxides, the gap in r²SCAN with a U missed measured ones by 0.5 eV on average, and was about as often too wide as too narrow.", "r²SCAN+U can choose the wrong magnetic order, or give one to a crystal that really has none."], "caution": "Some of these results are doubtful; see the notes after them.", "structure": {"cell": {"a": 9.607, "b": 16.564, "c": 5.598, "beta": 125.48}, "sites": [["Sr", "4i", 0.2609, 0, 0.7614], ["Sr", "8j", 0.2439, 0.3396, 0.7434], ["Co", "2a", 0, 0, 0], ["Co", "2d", 0, 0.5, 0.5], ["Co", "4g", 0, 0.3391, 0], ["W", "4h", 0, 0.1683, 0.5], ["O", "4i", 0.2384, 0, 0.2005], ["O", "8j", 0.0176, 0.4159, 0.2684], ["O", "8j", 0.0226, 0.0872, 0.2832], ["O", "8j", 0.0227, 0.2493, 0.2798], ["O", "8j", 0.2425, 0.168, 0.7856]], "relaxed_in": "r²SCAN+U (U = 2.3 eV on Co and 3 eV on W)", "starting_structure": "a calculated one from the Materials Project"}, "values": {"curie_temperature_K": null, "mean_field_temperature_K": null, "curie_weiss_temperature_K": -360, "model_keeps_the_order": false, "magnon_bandwidth_meV": null, "mean_spins_with_what_they_induce_μB": {"Co2": 3.39, "Co1": 3.82, "Co3": 3.78}, "chief_couplings": [{"pair": "Co2–Co3", "distance_Å": 3.87, "neighbours": 4, "spins": "opposed", "J_meV": -42.4}, {"pair": "Co2–Co1", "distance_Å": 3.91, "neighbours": 2, "spins": "opposed", "J_meV": -20.7}, {"pair": "Co1–Co3", "distance_Å": 5.5, "neighbours": 4, "spins": "parallel", "J_meV": 1.9}, {"pair": "Co1–Co3", "distance_Å": 5.5, "neighbours": 4, "spins": "parallel", "J_meV": 1.2}, {"pair": "Co1–Co3", "distance_Å": 7.93, "neighbours": 4, "spins": "parallel", "J_meV": -3.8}, {"pair": "Co3–Co3", "distance_Å": 7.73, "neighbours": 2, "spins": "parallel", "J_meV": 8.8}, {"pair": "Co3–Co3", "distance_Å": 7.82, "neighbours": 2, "spins": "parallel", "J_meV": -5.4}, {"pair": "Co1–Co1", "distance_Å": 7.82, "neighbours": 2, "spins": "parallel", "J_meV": 3.3}]}, "ground_state": {"method": "r²SCAN+U", "program": "dft", "energy_above_hull_meV_per_atom": 16, "magnetic_order": "ferrimagnetic", "kind_of_order_is_decided_in_this_method": false}, "notes_on_the_results": {"notes": ["In this calculation it is an insulator, with a gap of 0.49 eV. That is judged on a k-mesh, between whose points so narrow a gap may close. The moments on O1 (0.17 μB) and O2 (0.10 μB) count as induced, and not as spins.", "All of one atom's couplings add up to: Co2 +214, Co1 +45.5, Co3 +92.5 meV. In such a sum each counts as positive where it favours this order. The model fades them out between 7 and 14 Å, and each sum is of the faded ones, though the chief couplings are given whole. In the model, parallel spins lie 105 meV per spin above this order, with the structure held.", "Cooled in UppASD, the model ends in another collinear order, 5.8 meV per spin below this order. That gain is 9.5% of the cooled state's energy. In that state the Co3–Co3 pairs at 5.64 Å that are parallel in this order have a mean cosine of −1.00, and the Co1–Co3 pairs at 7.93 Å that are parallel in this order have a mean cosine of −1.00.", "In a classical Monte Carlo (UppASD) the cooled state orders at 250 K, against 533 K in mean field. Since that state isn't the collinear order that was calculated, neither of its temperatures is given as a value. In a ferrimagnet the Curie–Weiss temperature describes only the susceptibility far above the transition, and says little about the transition itself.", "With the same couplings, quantum spins that all had one S would have mean-field and Curie–Weiss temperatures (S + 1)/S times as large as these classical ones. But the model's moments differ in size, and if the real spins do too, no such factor holds.", "The remaining notes are on the crystal's structure and ground state.", "The crystal's relaxation began in space group Immm with 30 atoms in the primitive cell, and didn't keep that symmetry."]}, "run_times": {"this_property": ["r²SCAN single point (30 atoms, 45 k-points, spin-polarised, light settings): 31 s on 16 vCPUs (AMD EPYC).", "r²SCAN single point with exchange couplings (30 atoms, 72 k-points, spin-polarised): 14 min on 16 vCPUs (AMD EPYC).", "UppASD, classical Heisenberg Monte Carlo temperature scan with the model's ground state (4 spins and 236 couplings per cell, supercells of some thousands of spins): 49 s on 16 vCPUs (AMD EPYC).", "Together these used 4.0 vCPU-hours."]}}